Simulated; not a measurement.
{"formula": "PtSiS", "space_group": "Pca2_1", "property": "lattice thermal conductivity", "of": {"temperature_K": 300}, "method": {"name": "the phonons' Boltzmann equation with three-phonon, four-phonon and isotope scattering, and wave-like tunnelling between branches, on forces from r²SCAN", "program": "The DFT code, phono3py 4.13 and FourPhonon 1.3, with our own scripts for the force constants", "known_error": "In our test of r²SCAN near 300 K on 44 crystals that are bonded in three dimensions, it lay typically 13% above single crystals' measured values and 50% above polycrystals', and one in ten was off by a factor of 2."}, "notes": ["The conductivity is a mean over directions, for the perfect lattice as it is at 0 K, whether or not that survives to this temperature.", "The force constants were fitted to the forces in 118 randomly displaced supercells, with Born charges found by perturbation theory with r²SCAN.", "The strongest bonds set the cubic forces' share, which says little of a loosely held atom.", "The carriers' medians are weighted by the heat that each mode carries, and that of the free path needn't be the product of the other two. These medians follow whichever modes still carry the heat, so more scattering can raise them.", "Branches are counted from the lowest at each wavevector.", "The phonons' mesh has 729 wavevectors, and a listed mode's share of the heat is that of all its equivalent wavevectors together. The modes nearest Γ also stand for the longer waves that the mesh misses, so their shares, and those of the lowest frequencies, depend on the mesh.", "The grains' walls are taken to scatter every phonon. The values by axis within one grain include tunnelling.", "The crystal is taken as perfectly ordered, and any mixing of its elements on one kind of site, as in a solid solution, would usually lower the conductivity, and greatly if their masses differ widely.", "Wavevectors q are in the reciprocal axes of the conventional cell.", "The values leave out spin–orbit coupling.", "The remaining notes are on the crystal's structure and ground state.", "The gap in r²SCAN is typically 20 to 30% too narrow, by our tests."], "values": {"conductivity_W_per_m_K": 35, "conductivity_by_axis_W_per_m_K": {"a": 38, "b": 26, "c": 41}, "isotopically_pure_conductivity_W_per_m_K": 36, "conductivity_in_100_nm_grains_W_per_m_K": 13, "conductivity_by_axis_within_one_100_nm_grain_W_per_m_K": {"a": 14, "b": 9.5, "c": 15}, "frequency_below_which_heat_is_carried_in_100_nm_grains_cm-1": {"50%": 90, "90%": 146}, "percent_of_heat_by_the_lowest_three_branches_in_100_nm_grains": 72, "lattice_thermal_diffusivity_mm2_per_s": 16, "isochoric_heat_capacity_MJ_per_m3_K": 2.16, "heat_carriers": {"median_free_path_nm": 200, "median_speed_km_per_s": 2.8, "median_lifetime_ps": 68, "percent_of_heat_capacity_that_carries_half_the_heat": 2.1}, "frequency_below_which_heat_is_carried_cm-1": {"50%": 78, "90%": 111}, "percent_of_heat_by_frequency_cm-1": {"0 to 40": 13, "40 to 60": 20, "60 to 80": 24, "80 to 100": 26, "100 to 120": 10, "120 to 140": 3, "over 140": 4}, "percent_of_heat_by_branch": {"1": 32, "2": 27, "3": 27, "4": 5, "5": 2, "6": 1, "7 to 36": 6}, "modes_that_carry_the_most_heat": [{"branch": 3, "at": "q = (1/9, 1/9, 1/9)", "equivalent_wavevectors": 8, "frequency_cm-1": 58, "speed_km_per_s": 4.9, "lifetime_ps": 100, "percent_of_heat": 2.3}, {"branch": 3, "at": "q = (1/9, 0, 1/9)", "equivalent_wavevectors": 4, "frequency_cm-1": 50, "speed_km_per_s": 5.2, "lifetime_ps": 140, "percent_of_heat": 2.0}, {"branch": 3, "at": "q = (0, 0, 1/9)", "equivalent_wavevectors": 2, "frequency_cm-1": 40, "speed_km_per_s": 6.0, "lifetime_ps": 160, "percent_of_heat": 1.7}, {"branch": 3, "at": "q = (0, 1/9, 1/9)", "equivalent_wavevectors": 4, "frequency_cm-1": 49, "speed_km_per_s": 5.2, "lifetime_ps": 110, "percent_of_heat": 1.6}, {"branch": 3, "at": "q = (1/9, 1/9, 0)", "equivalent_wavevectors": 4, "frequency_cm-1": 49, "speed_km_per_s": 5.2, "lifetime_ps": 110, "percent_of_heat": 1.5}, {"branch": 3, "at": "q = (1/9, 1/9, 2/9)", "equivalent_wavevectors": 8, "frequency_cm-1": 83, "speed_km_per_s": 4.4, "lifetime_ps": 82, "percent_of_heat": 1.3}, {"branch": 3, "at": "q = (2/9, 1/9, 1/9)", "equivalent_wavevectors": 8, "frequency_cm-1": 82, "speed_km_per_s": 4.4, "lifetime_ps": 79, "percent_of_heat": 1.2}, {"branch": 2, "at": "q = (1/9, 1/9, 1/9)", "equivalent_wavevectors": 8, "frequency_cm-1": 39, "speed_km_per_s": 3.4, "lifetime_ps": 90, "percent_of_heat": 1.0}], "heat_capacity_weighted_anharmonic_linewidth_percent_of_frequency": 0.22, "cubic_forces_at_classical_thermal_displacements_percent_of_harmonic": 11, "four_phonon_percent_of_heat_carrying_phonons_scattering": 4, "tunnelling_percent_of_conductivity": 0}, "structure": {"cell": {"a": 5.799, "b": 5.886, "c": 5.746}, "sites": [["Pt", "4a", 0.0119, 0.2383, 0], ["Si", "4a", 0.1074, 0.1322, 0.3893], ["S", "4a", 0.1112, 0.6408, 0.1032]], "relaxed_in": "r²SCAN", "starting_structure": "a calculated one from the Alexandria database"}, "ground_state": {"method": "r²SCAN", "program": "dft", "energy_above_hull_meV_per_atom": 0, "magnetic_order": "none"}, "notes_on_the_results": {"notes": ["The conductivity would be 5% higher without four-phonon scattering, and 1% lower in the relaxation-time approximation.", "Our own correction for the longest sound waves, which phono3py's mesh samples poorly, gives 8% of the conductivity.", "By the fitted force constants, the lowest optical mode at Γ is 119 cm⁻¹, moving the atoms mostly along a, with 89% of its kinetic energy on Pt; and the lowest mode of the waves that double the cell, at q = (0, 1/2, 0), is 73 cm⁻¹, moving the atoms mostly along c, with 81% of its kinetic energy on Pt and 13% on Si. A mode can be low because its atoms are heavy, so these shares needn't show which atom is held most loosely.", "A separate calculation of its harmonic spectrum, by frozen waves, found no imaginary mode at its own wavevectors."]}, "run_times": {"this_property": ["Drawing of randomly displaced supercells: 2 s on 4 vCPUs (AMD EPYC).", "r²SCAN single point, 82 runs: from 6 s (48 atoms, 2×2×2 k-mesh) to 28 s (60 atoms, 12 k-points) on 16 vCPUs (AMD EPYC), summing to 17 min.", "r²SCAN single point, 40 runs: from 16 s (36 atoms, 2×2×2 k-mesh) to 30 s (60 atoms, 4 k-points) on 4 vCPUs (AMD EPYC), summing to 16 min.", "r²SCAN DFPT permittivity and Born charges with their ground state (12 atoms, 96 k-points, further k-points of its own for the field's response): 34 s on 16 vCPUs (AMD EPYC).", "phono3py and FourPhonon, phonon Boltzmann transport with three-phonon scattering and randomly sampled four-phonon processes, after a fit of force constants to given forces (12 atoms, 729 three-phonon q-points): 5.3 min on 16 vCPUs (AMD EPYC).", "Together these used 7.3 vCPU-hours."]}}